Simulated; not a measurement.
{"formula": "La2ScTe2S2", "space_group": "I4/mmm", "property": "electric field gradients and quadrupole couplings", "method": {"name": "r²SCAN+rVV10", "program": "dft", "known_error": "In our tests on 74 crystals, 83 quadrupole couplings of various elements lay typically 10% from the measured ones, and within 25% four times in five, though small ones can be far off."}, "notes": ["The gradients are for atoms at rest. Vzz is the tensor's principal value of largest size. A coupling is the size of eQVzz/h, for the isotope's tabulated quadrupole moment Q (Stone, IAEA, INDC(NDS)-0833, 2021).", "Spin–orbit coupling is left out, which can move the gradients at and beside Te. In our tests it moved some heavy elements' by next to nothing, and Bi's in Bi₂Se₃ by over half."], "caution": "Some of these results are doubtful; see the notes after them.", "structure": {"cell": {"a": 4.82, "c": 16.365}, "sites": [["La", "4e", 0, 0, 0.3781], ["Sc", "2a", 0, 0, 0], ["Te", "4e", 0, 0, 0.1795], ["S", "4c", 0, 0.5, 0]], "relaxed_in": "r²SCAN+rVV10", "starting_structure": "a calculated one from the Alexandria database"}, "values": {"sites": {"La": {"Vzz_1e21_V_per_m2": -2.91, "asymmetry": 0.0, "isotope": "139La", "quadrupole_coupling_size_MHz": 14.5, "highest_NQR_line_MHz": 3.11}, "Sc": {"Vzz_1e21_V_per_m2": 6.06, "asymmetry": 0.0, "Vzz_axis": "along c", "isotope": "45Sc", "quadrupole_coupling_size_MHz": 32.2, "highest_NQR_line_MHz": 6.91}, "Te": {"Vzz_1e21_V_per_m2": -3.76, "asymmetry": 0.0}, "S": {"Vzz_1e21_V_per_m2": -5.21, "asymmetry": 0.13, "isotope": "33S", "quadrupole_coupling_size_MHz": 8.73, "highest_NQR_line_MHz": 4.38}}}, "ground_state": {"method": "r²SCAN+rVV10", "program": "dft", "energy_above_hull_meV_per_atom": 86, "magnetic_order": "none"}, "notes_on_the_results": {"notes": ["At La, Te and S, a coarser mesh of k-points may change the gradient by up to a quarter, or by 0.04 × 10²¹ V/m² where it is small."]}, "run_times": {"this_property": ["r²SCAN+rVV10 single point with electric field gradients, 2 runs (7 atoms): 5 s (1,125 k-points) and 8 s (2,304 k-points) on 16 vCPUs (AMD EPYC)."]}}